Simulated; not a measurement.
{"formula": "Rh2CuZn", "space_group": "C2/m", "property": "Bader charges", "method": {"name": "r²SCAN, with Bader's analysis of the density", "program": "our DFT code", "known_error": "In our tests on over 100 crystals, our DFT code's and VASP's mean charges of an element differed by 0.01 e in the median, and by about 0.3 e at most, in perchlorates, where our DFT code's match a calculation with all the electrons."}, "notes": ["A Bader charge is not an oxidation state: in a salt it's usually smaller, and in an alloy it also counts how the atoms share the space.", "Our own script averages the atoms' charges, and gives any maximum of the density on a bond between two like atoms of a non-metal or metalloid to those atoms.", "Electrons between the atoms, as in an electride, count as an atom's unless the density has a maximum there."], "values": {"mean_charges_e": {"Rh": -0.3, "Cu": 0.16, "Zn": 0.44}, "mean_basin_volumes_Å3": {"Rh": 15.2, "Cu": 11.3, "Zn": 11.0}}, "structure": {"cell": {"a": 8.537, "b": 2.701, "c": 4.652, "beta": 100.8}, "sites": [["Rh", "4i", 0.2489, 0, 0.7519], ["Cu", "2a", 0, 0, 0], ["Zn", "2d", 0, 0.5, 0.5]], "relaxed_in": "r²SCAN", "starting_structure": "a calculated one from the Alexandria database"}, "ground_state": {"method": "r²SCAN", "program": "our DFT code", "energy_above_hull_meV_per_atom": 80, "magnetic_order": "none"}, "run_times": {"this_property": ["Our DFT code, r²SCAN single point with Bader charges (4 atoms, 3,960 k-points): 14 s on 16 vCPUs (AMD EPYC)."]}}